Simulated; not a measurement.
{"reaction": "[Ce(SO₄)₂(H₂O)₅] + H₂O + e⁻ ⇌ [Ce(SO₄)₂(H₂O)₆]⁻", "what": "Reduction of Ce(IV) with 2 × sulfate, at a net charge of 0, to Ce(III), with no proton", "ligand": {"name": "sulfate", "as_a_neutral_molecule": "H₂SO₄", "SMILES_without_its_movable_protons,_and_with_its_donors_numbered": "[O-:1]S([O-:2])(=[O:3])=[O:4]"}, "about": "An equilibrium in water at 25 °C and infinite dilution, of the sort that decides what wet etches, cleans and polishes dissolve and keep in solution. A complex here has one central atom, and is given in its lowest form found, with whatever number of bound waters that has. Ions and ligands are crossed to fill series, so many of these species would really precipitate, polymerise or react further, or form too slowly to be seen, and none of that is considered.", "series": ["Reduction of M(IV) with 2 × sulfate, at a net charge of 0, to M(III), with no proton", "Reduction of Ce(IV) with 2 × L, at a net charge of 0, to Ce(III), with no proton", "Reduction of Ce(IV) with n × sulfate, at a net charge of +4 − 2n, to Ce(III), with no proton", "Reduction of Ce(IV) with 2 × sulfate, at a net charge of q, to Ce(III), with no proton"], "method": {"solvent": "There are two models of the water, both inside a continuum. The fuller one gives each solute 12 explicit outer waters, beyond any that are bound to its centre. The other has no outer waters. The continuum has no hydrogen bonds, and hydrates small or highly charged ions too weakly, so without outer waters a reaction that neutralises charge is often too favourable by many powers of ten.", "structures": "The learned potential OrbMol-v2, with a cheap continuum and corrections from DFT, searched the number of bound waters, the donors, the protons' places, the shape and the conformation. The lowest forms were then relaxed in B3LYP-D4 by PySCF, in C-PCM water with SMD's radii, with def2-SVP on H to F, def2-TZVP on heavier atoms (less the main groups' f functions), and diffuse functions on N, chalcogens and halogens. They were ranked by their free energy in ωB97M-V, the main method, less 8 kJ/mol for each bound water, which is our estimate of its gain from outer waters. The lowest was given outer waters, as were any close second and any likely form with one or two more bound waters, which may last only among outer ones. The lowest of those was then taken, by that method and the potential's vibrations, or by DFT's own where those were in doubt. It's used in every method. The model with no outer waters uses the form from which that cluster was begun, which needn't be its own lowest. Except under its clusters, a species is described below as it is with no outer waters.", "outer_waters": "The learned potential searched about 250 arrangements of the outer waters on that form, and B3LYP-D4 relaxed the whole of the likeliest cluster in which the solute keeps its protons and ligands. Its vibrations are from one-sided differences of DFT's forces, less the potential's estimate of their anharmonic error. A solute X has the chemical potential of X(H₂O)₁₂, less that of (H₂O)₁₂ at a twelfth of the liquid's concentration. One minimum so stands for the liquid's many arrangements. Bound waters may come off as it relaxes, which leaves more than 12 outer ones, and those further ones are subtracted at water's own chemical potential. The solute's conformation isn't searched again among the waters, so it may keep an inner hydrogen bond that they would really open. A free ligand, or an ion with only water's ligands, usually has the mean of two or three independent searches. Any CCSD(T) value with outer waters is ωB97M-V's, plus what CCSD(T) changes in the reaction without them, in which each proton is for this counted as H₃O⁺ less H₂O. There is none if a species has another form among the waters.", "free_energies": "All methods share the terms for nuclear motion: a rigid rotor with B3LYP-D4's unscaled harmonic vibrations, from differences of its forces, with Grimme's free-rotor entropy for modes under about 100 cm⁻¹. Small imaginary wavenumbers, which waters' nearly free turns often give, count as real. The terms include the spin's multiplicity and the symmetry number, which for a complex and its clusters is that of its donors on the nearest ideal polyhedron, halved if it's chiral and its ligand isn't. A linear complex has the whole molecule's, if that is larger. Other forms, conformers and orbital degeneracy aren't counted. Solutes are at 1 mol/L, and water is the pure liquid.", "stand_ins": "So it searched again, with a closed-shell element standing in for the centre, for the forms and outer waters of [Ce(SO₄)₂(H₂O)₅], and for the forms and outer waters of [Ce(SO₄)₂(H₂O)₆]⁻. DFT relaxed both results with the real element, and the second was taken if it was clearly lower or a new form.", "energies": "Final energies are single points by PySCF, in the def2-TZVPD basis with density fitting, in SMD's continuum of water at 25 °C, with SMD18's radii for Br and I and at least 2 Å for each metal. Elements past Kr have def2's scalar-relativistic core potentials, and there is no other relativity, no spin–orbit coupling and no counterpoise correction. The second continuum is C-PCM, with 1.2 times the van der Waals radii (1.32 Å for H, and at least 2.4 Å for metals) and no surface tensions. The values in a vacuum are on the same structures. There most ions with two or more negative charges don't bind their last electrons, which only the basis holds in. Ce has def2-TZVP, with no diffuse functions. Open shells are unrestricted. Several fillings of the centre's open shell were tried where its levels lie close. ", "water": "With outer waters, a water molecule's chemical potential is the step from (H₂O)₁₂ to (H₂O)₁₃, by the means of about 16 searches of each. Without them, it's that of one molecule in the continuum, at 55.34 mol/L.", "protons": "With outer waters, the proton's chemical potential is calculated, as the step from (H₂O)₁₂ to H⁺(H₂O)₁₂. Without them it isn't calculated: its hydration free energy is −1112.5 kJ/mol, which Tissandier and colleagues derived from measurements (as given by Kelly, Cramer and Truhlar, J. Phys. Chem. B 111, 408).", "electrons": "The electron is at the standard hydrogen electrode, with H₂ gas at 1 bar calculated in the same method.", "properties": "Charges, spins and Wiberg's bond orders are of ωB97M-V's orbitals in SMD, in intrinsic atomic orbitals that are built on the free atoms' Hartree–Fock orbitals. The frontier levels are that calculation's too, where the lowest empty one is often a diffuse state, and the dipole is about the centre of mass.", "tests": "Of 464 species that were searched again with twice the starts, 13 came out over 14 kJ/mol lower with outer waters, which is 2.5 powers of ten in a constant, and 13 as much higher. The largest fall was 25 kJ/mol. Of 925 searches of outer waters on ions that had several, 1 ended over 25 kJ/mol above their middle one, or the lower of two. Such a stray is left out, but wouldn't be noticed in a complex with a ligand, which nearly always has only one. In 189 reactions with no outer waters, ωB97M-V/def2-QZVPPD was 2.9 kJ/mol from the main method on average (4.2% of their free energies' mean size). In 189 reactions with no outer waters, ωB97M-V by Psi4 was 0.9 kJ/mol from the main method on average (1.3% of their free energies' mean size).", "runs": "The runs below include those on rival forms, whose warnings needn't apply to the forms that are used."}, "results": [{"model": "with 12 outer waters", "equation": "[Ce(SO₄)₂(H₂O)₅] + H₂O + e⁻ ⇌ [Ce(SO₄)₂(H₂O)₆]⁻", "known_error": "Against 76 potentials that were measured, or follow from measured constants, ωB97M-V's values with 12 outer waters were 0.20 V off on average (34% of their mean size), with a mean error of +0.12. The other methods' average misses were: PBE0-D3(BJ) 0.19, r²SCAN-D4 0.31, CCSD(T) 0.08 (on 12). Between like-charged cases that differ only in the ion or the ligand, the 104 changes were off by 35% of their measured mean size, and 96% of the 83 of 0.2 V or more had the right sign. Within one oxidation state, the 46 changes were off by 14% of their measured mean size, and 100% of the 35 of 0.2 V or more had the right sign. The check of ωB97M-V, whose marks were 0.3 V, 50% and 85%, was passed. For the 5 with this case's charges, the mean error was +0.05, with a standard deviation of 0.33. For the 3 with this ion, the mean error was +0.38. Too few have this ligand to give an error for those.", "scatter": "Independent searches of one solute's outer waters scatter by about 6 kJ/mol, which here is a standard deviation of about 0.08 in the value.", "standard potential against the hydrogen electrode, in V": {"ωB97M-V": 1.86, "PBE0-D3(BJ)": 1.77, "r²SCAN-D4": 0.75}, "agreement": "The 3 methods agree in sign, and span 1.11, or 60% of ωB97M-V's value. They share the structures and the model of the water, whose errors aren't in that spread."}, {"model": "with no outer waters", "equation": "[Ce(SO₄)₂(H₂O)₅] + H₂O + e⁻ ⇌ [Ce(SO₄)₂(H₂O)₆]⁻", "known_error": "Against 76 potentials that were measured, or follow from measured constants, ωB97M-V's values with no outer waters were 0.47 V off on average (83% of their mean size), with a mean error of +0.43. The other methods' average misses were: PBE0-D3(BJ) 0.36, r²SCAN-D4 0.27, LC-ωPBE-D3(BJ) 0.44, CCSD(T) 0.29 (on 12). Between like-charged cases that differ only in the ion or the ligand, the 104 changes were off by 29% of their measured mean size, and 99% of the 83 of 0.2 V or more had the right sign. Within one oxidation state, the 46 changes were off by 18% of their measured mean size, and 100% of the 35 of 0.2 V or more had the right sign. The check of ωB97M-V, whose marks were 0.3 V, 50% and 85%, was missed. For the 5 with this case's charges, the mean error was +0.32, with a standard deviation of 0.23. For the 3 with this ion, the mean error was +0.79. Too few have this ligand to give an error for those.", "standard potential against the hydrogen electrode, in V": {"ωB97M-V": 1.84, "PBE0-D3(BJ)": 1.62, "r²SCAN-D4": 0.62, "LC-ωPBE-D3(BJ)": 2.1}, "agreement": "The 4 methods agree in sign, and span 1.48, or 80% of ωB97M-V's value. They share the structures and the model of the water, whose errors aren't in that spread.", "in_another_continuum": {"ωB97M-V in C-PCM": 1.94}}], "free_energy's_parts_kJ_per_mol, with H₂ as the reductant": {"ωB97M-V energy in a vacuum": 1046.2, "ωB97M-V SMD solvation": -109.4, "the protons' cited hydration": -1112.5, "B3LYP-D4 nuclear motion, with spin and symmetry": -1.8, "total with no outer waters": -177.6, "ωB97M-V change to the model with outer waters": -2.2, "total with 12 outer waters": -179.8}, "species": [{"species": "[Ce(SO₄)₂(H₂O)₅]", "spin": "singlet", "coordination_number": 9, "shape": "distorted capped square antiprismatic", "bonds_to_the_centre": [{"donor": "sulfuryl O of SO₄", "B3LYP-D4_lengths_Å": [2.346, 2.346, 2.381, 2.389], "ωB97M-V_bond_orders": [0.64, 0.65, 0.58, 0.58]}, {"donor": "H₂O", "B3LYP-D4_lengths_Å": [2.499, 2.5, 2.509, 2.531, 2.548], "ωB97M-V_bond_orders": [0.38, 0.38, 0.37, 0.37, 0.35]}], "ωB97M-V_charges_e": {"Ce": 1.34, "SO₄, on average": -1.18, "H₂O, on average": 0.2}, "most_positive_proton": {"on": "O", "ωB97M-V_charge_e": 0.436, "B3LYP-D4_bond_length_Å": 0.972}, "ωB97M-V_levels_eV": {"highest filled": -10.54, "lowest empty": -2.411}, "ωB97M-V_dipole_D": 35.21, "ωB97M-V_SMD_solvation_energy_kJ_per_mol": -470.6, "B3LYP-D4_zero_point_energy_kJ_per_mol": 410.7, "symmetry_number": 0.5, "searched": {"relaxations by the learned potential": 1232, "constitutions ranked by DFT": 116, "forms that DFT began to relax": 20}, "other_forms": [{"form": "[Ce(SO₄)₂(H₂O)₆]", "spin": "singlet", "shape": "capped square antiprismatic", "donors": {"sulfuryl O of SO₄": 3, "H₂O": 6}, "free_energy_above_it_with_no_outer_waters_kJ_per_mol": {"ωB97M-V": 6.8, "PBE0-D3(BJ)": 4.6, "r²SCAN-D4": 3.6, "LC-ωPBE-D3(BJ)": 9.1}}, {"form": "[Ce(SO₄)₂(H₂O)₄]", "spin": "singlet", "shape": "dodecahedral", "donors": {"sulfuryl O of SO₄": 4, "H₂O": 4}, "free_energy_above_it_with_no_outer_waters_kJ_per_mol": {"ωB97M-V": 8.3, "PBE0-D3(BJ)": 1.5, "r²SCAN-D4": 8.4, "LC-ωPBE-D3(BJ)": -0.3}}], "B3LYP-D4_harmonic_wavenumbers_cm⁻¹": "34 46 61 72 81 96 99 111 117 123 127 139 142 147 153 176 184 188 196 211 216 219 231 240 246 249 259 270 275 328 384 393 395 398 462 476 478 488 495 524 549 553 589 591 609 614 634 683 696 892 899 924 930 1103 1119 1216 1218 1561 1564 1567 1576 1578 3592 3600 3740 3740 3743 3784 3795 3821 3823 3826", "B3LYP-D4_atoms_Å": "Ce 0.000 0.000 0.000; O 1.009 0.164 2.151; S -0.204 0.571 2.974; O -1.292 0.428 1.910; O -0.428 -0.332 4.083; O -0.090 1.976 3.355; O -0.056 -2.192 0.949; S -1.132 -2.823 0.080; O -1.594 -1.579 -0.684; O -0.524 -3.762 -0.859; O -2.206 -3.382 0.872; O 0.194 2.489 0.505; O 1.160 -1.543 -1.637; O 2.451 0.480 -0.106; O 0.371 1.141 -2.203; O -2.113 1.116 -0.732; H 0.151 2.699 1.460; H 1.037 2.857 0.193; H 2.110 -1.620 -1.448; H 0.814 -2.460 -1.638; H 2.776 1.000 -0.859; H 2.771 0.932 0.693; H 1.222 0.982 -2.644; H 0.244 2.104 -2.205; H -2.027 2.079 -0.832; H -2.469 0.793 -1.576", "forms_compared_with_outer_waters": {"about": "Each is from its own search, and as DFT left it. Their free energies are by ωB97M-V and the learned potential's vibrations, and are unsure by about 10 kJ/mol. ", "forms": [{"form": "[Ce(SO₄)₂(H₂O)₅]", "spin": "singlet", "shape": "capped square antiprismatic", "donors": {"sulfuryl O of SO₄": 4, "H₂O": 5}, "free_energy_kJ_per_mol": 0}, {"form": "[Ce(SO₄)₂(H₂O)₆]", "spin": "singlet", "shape": "capped square antiprismatic", "donors": {"sulfuryl O of SO₄": 3, "H₂O": 6}, "free_energy_kJ_per_mol": 24}]}, "its_clusters_with_outer_waters": [{"hydrogen_bonds_given_to_the_outer_waters": 8, "hydrogen_bonds_taken_from_them": 6, "ωB97M-V_charge_on_them_e": 0.34, "B3LYP-D4_bonds_to_the_centre_Å": {"sulfuryl O of SO₄": [2.4, 2.407, 2.412, 2.437], "H₂O": [2.414, 2.432, 2.461, 2.47, 2.641]}, "ωB97M-V_chemical_potential_less_that_with_no_outer_waters_kJ_per_mol": -28.1}], "the_first_cluster's_B3LYP-D4_atoms_Å": "Ce 0.000 0.000 0.000; O 1.060 -0.156 2.155; S -0.113 0.152 3.082; O -1.178 0.468 2.052; O -0.468 -0.999 3.888; O 0.196 1.334 3.888; O -0.532 -2.195 0.916; S -1.738 -2.560 0.071; O -1.927 -1.251 -0.694; O -1.377 -3.618 -0.873; O -2.895 -2.864 0.886; O 0.670 2.323 0.462; O 0.758 -1.924 -1.643; O 2.398 -0.026 -0.276; O 0.294 1.019 -2.189; O -1.920 1.506 -0.384; H 1.233 2.544 1.247; H 1.119 2.740 -0.318; H 1.649 -2.274 -1.391; H 0.156 -2.696 -1.591; H 2.709 0.150 -1.206; H 2.962 0.550 0.325; H 0.445 0.450 -2.981; H 0.936 1.769 -2.217; H -1.659 2.414 -0.163; H -2.308 1.545 -1.307; O 5.264 -0.691 2.377; H 5.761 -1.169 1.695; H 4.475 -1.261 2.574; O 2.144 2.819 2.694; H 1.503 2.369 3.292; H 2.218 3.733 3.005; O 4.488 2.932 -1.011; H 5.032 2.415 -1.624; H 4.414 2.374 -0.199; O 1.723 -3.878 1.376; H 0.900 -3.363 1.243; H 2.278 -3.630 0.608; O 1.921 3.150 -1.789; H 1.764 4.031 -2.160; H 2.890 3.101 -1.563; O -3.019 1.553 -2.816; H -2.772 0.659 -3.168; H -2.571 2.188 -3.395; O 3.339 0.326 -2.777; H 2.731 -0.149 -3.366; H 3.203 1.262 -2.998; O 3.996 1.425 1.225; H 3.447 1.901 1.887; H 4.510 0.723 1.699; O 2.968 -1.986 3.022; H 2.623 -2.754 2.510; H 2.337 -1.274 2.783; O -2.322 -0.994 -3.476; H -2.192 -1.212 -2.530; H -1.416 -0.985 -3.848; O 3.189 -2.674 -0.677; H 3.242 -1.746 -0.364; H 3.969 -2.821 -1.233; O 0.433 -0.874 -4.106; H 0.700 -1.460 -3.359; H 1.011 -1.081 -4.855"}, {"species": "[Ce(SO₄)₂(H₂O)₆]⁻", "spin": "doublet", "spins_tried": ["doublet"], "ωB97M-V_⟨S²⟩": 0.75, "coordination_number": 9, "shape": "tricapped trigonal prismatic", "bonds_to_the_centre": [{"donor": "sulfuryl O of SO₄", "B3LYP-D4_lengths_Å": [2.461, 2.538, 2.579], "ωB97M-V_bond_orders": [0.43, 0.37, 0.33]}, {"donor": "H₂O", "B3LYP-D4_lengths_Å": [2.606, 2.61, 2.611, 2.623, 2.636, 2.643], "ωB97M-V_bond_orders": [0.31, 0.28, 0.29, 0.28, 0.26, 0.26]}], "ωB97M-V_charges_e": {"Ce": 1.35, "SO₄, on average": -1.53, "H₂O, on average": 0.12}, "ωB97M-V_spin_on_the_centre": 1.01, "most_positive_proton": {"on": "O", "ωB97M-V_charge_e": 0.426, "B3LYP-D4_bond_length_Å": 0.97}, "ωB97M-V_levels_eV": {"highest filled": -8.703, "lowest empty": 0.409}, "ωB97M-V_dipole_D": 32.71, "ωB97M-V_SMD_solvation_energy_kJ_per_mol": -610.8, "B3LYP-D4_zero_point_energy_kJ_per_mol": 467.5, "symmetry_number": 0.5, "searched": {"relaxations by the learned potential": 1568, "constitutions ranked by DFT": 163, "forms that DFT began to relax": 22}, "other_forms": [{"form": "[Ce(SO₄)₂(H₂O)₅]⁻", "spin": "doublet", "shape": "capped square antiprismatic", "donors": {"sulfuryl O of SO₄": 4, "H₂O": 5}, "free_energy_above_it_with_no_outer_waters_kJ_per_mol": {"ωB97M-V": -6.5, "PBE0-D3(BJ)": -5.0, "r²SCAN-D4": -2.2, "LC-ωPBE-D3(BJ)": -9.1}}, {"form": "[Ce(SO₄)₂(H₂O)₇]⁻", "spin": "doublet", "shape": "capped square antiprismatic", "donors": {"sulfuryl O of SO₄": 2, "H₂O": 7}, "free_energy_above_it_with_no_outer_waters_kJ_per_mol": {"ωB97M-V": 17.0, "PBE0-D3(BJ)": 14.7, "r²SCAN-D4": 13.8, "LC-ωPBE-D3(BJ)": 19.5}}], "B3LYP-D4_harmonic_wavenumbers_cm⁻¹": "12i 28 37 46 50 60 72 78 82 90 94 106 111 119 122 130 136 143 148 156 161 174 180 197 201 204 218 222 236 240 257 279 305 327 334 376 385 397 418 419 424 440 461 490 504 548 569 577 590 595 602 617 741 814 843 941 946 975 992 1046 1067 1124 1143 1558 1567 1570 1575 1604 1614 3259 3323 3559 3724 3756 3757 3759 3812 3817 3837 3837 3839", "B3LYP-D4_atoms_Å": "Ce 0.000 0.000 0.000; O -1.997 -0.728 1.459; S -1.705 0.101 2.683; O -0.293 0.583 2.453; O -2.619 1.263 2.713; O -1.794 -0.702 3.904; O 1.260 2.114 -0.065; S 1.114 3.471 -0.713; O -0.170 4.059 -0.246; O 1.063 3.262 -2.187; O 2.253 4.317 -0.338; O -1.575 -1.560 -1.377; O -1.779 1.903 0.060; O 1.641 -1.268 -1.607; O 0.386 -2.403 1.031; O -0.264 0.939 -2.422; O 2.417 -0.155 1.041; H 1.213 -1.759 -2.326; H 0.127 0.359 -3.092; H -1.203 -1.891 -2.210; H 1.215 -2.522 1.520; H -2.224 1.911 0.934; H 2.693 0.772 0.936; H 2.378 -0.297 2.001; H 2.200 -1.918 -1.153; H -0.319 -2.600 1.669; H 0.237 1.797 -2.481; H -1.304 2.770 -0.014; H -1.851 -2.352 -0.890", "forms_compared_with_outer_waters": {"about": "Each is from its own search, and as DFT left it. Their free energies are by ωB97M-V and the learned potential's vibrations, and are unsure by about 10 kJ/mol. ", "forms": [{"form": "[Ce(SO₄)₂(H₂O)₆]⁻", "spin": "doublet", "shape": "capped square antiprismatic", "donors": {"sulfuryl O of SO₄": 3, "H₂O": 6}, "free_energy_kJ_per_mol": 0}, {"form": "[Ce(SO₄)₂(H₂O)₇]⁻", "spin": "doublet", "shape": "tricapped trigonal prismatic", "donors": {"sulfuryl O of SO₄": 2, "H₂O": 7}, "free_energy_kJ_per_mol": 0}, {"form": "[Ce(SO₄)₂(H₂O)₅]⁻", "spin": "doublet", "shape": "capped square antiprismatic", "donors": {"sulfuryl O of SO₄": 4, "H₂O": 5}, "free_energy_kJ_per_mol": 34}]}, "its_clusters_with_outer_waters": [{"hydrogen_bonds_given_to_the_outer_waters": 8, "hydrogen_bonds_taken_from_them": 9, "ωB97M-V_charge_on_them_e": 0.0, "B3LYP-D4_bonds_to_the_centre_Å": {"sulfuryl O of SO₄": [2.474, 2.593, 2.63], "H₂O": [2.537, 2.594, 2.627, 2.635, 2.649, 2.654]}, "ωB97M-V_chemical_potential_less_that_with_no_outer_waters_kJ_per_mol": -28.3}], "the_first_cluster's_B3LYP-D4_atoms_Å": "Ce 0.000 0.000 0.000; O -2.273 -0.651 1.065; S -2.131 -0.099 2.443; O -0.677 0.316 2.521; O -2.978 1.099 2.602; O -2.431 -1.119 3.455; O 1.383 2.051 -0.061; S 1.252 3.489 -0.464; O 0.152 4.089 0.349; O 0.900 3.548 -1.903; O 2.524 4.187 -0.200; O -1.341 -1.499 -1.546; O -1.675 2.054 0.141; O 1.863 -0.813 -1.611; O 0.267 -2.486 0.876; O -0.296 1.140 -2.357; O 2.177 -0.234 1.451; H 1.925 -1.794 -1.568; H 0.248 0.619 -2.968; H -0.878 -1.905 -2.317; H 0.873 -2.561 1.643; H -2.273 2.009 0.911; H 2.308 0.507 2.106; H 2.202 -1.050 1.988; H 2.737 -0.476 -1.319; H -0.577 -2.874 1.206; H 0.129 2.033 -2.328; H -1.165 2.891 0.250; H -1.844 -2.241 -1.128; O 1.060 -0.327 4.557; H 1.762 0.321 4.365; H 0.363 -0.104 3.896; O -1.928 -3.587 2.201; H -2.175 -2.776 2.698; H -1.280 -4.058 2.778; O 4.398 2.702 1.182; H 4.452 1.882 0.649; H 3.756 3.261 0.686; O -2.768 -3.561 -0.434; H -2.490 -3.668 0.504; H -2.552 -4.404 -0.860; O 0.180 2.969 2.937; H -0.225 2.090 2.781; H 0.155 3.412 2.061; O 1.839 -2.507 3.183; H 2.736 -2.792 3.416; H 1.603 -1.768 3.810; O -0.011 -2.893 -3.522; H 0.606 -3.236 -2.836; H 0.542 -2.353 -4.108; O 1.502 -3.540 -1.313; H 2.152 -4.223 -1.095; H 1.031 -3.315 -0.472; O 0.072 -4.614 3.776; H 0.742 -3.917 3.590; H 0.469 -5.436 3.450; O 2.663 1.788 3.162; H 3.317 2.197 2.546; H 1.839 2.330 3.087; O 4.163 0.227 -0.301; H 4.910 -0.386 -0.229; H 3.534 -0.032 0.420; O -5.097 1.133 4.397; H -4.340 1.089 3.772; H -5.043 0.306 4.900"}], "run_times": ["a search by a learned potential (OrbMol-v2, with a cheap continuum), with single points by B3LYP-D4 in C-PCM water in PySCF, 2 runs (32 to 35 atoms): 1,389 to 1,437 s each on 16 vCPUs (AMD EPYC, Intel Xeon).", "relaxation of the likeliest forms by B3LYP-D4 in C-PCM water, in PySCF, 6 runs (29 to 32 atoms): 563 to 4,413 s each on 16 vCPUs (AMD EPYC, Intel Xeon).", "a search by a learned potential (OrbMol-v2, with a cheap continuum), with single points and forces by B3LYP-D4 in C-PCM water in PySCF, 4 runs (32 to 35 atoms): 2,018 to 4,456 s each on 16 vCPUs (AMD EPYC, Intel Xeon).", "a search by a learned potential (OrbMol-v2, with a cheap continuum and a closed-shell stand-in for the centre), with single points and forces by B3LYP-D4 in C-PCM water in PySCF, 3 runs (32 atoms): 3,785 to 4,315 s each on 16 vCPUs (AMD EPYC, Intel Xeon).", "a search by a learned potential (OrbMol-v2, with a cheap continuum), with single points by B3LYP-D4 in C-PCM water in PySCF (3 atoms): 18 s on 8 vCPUs (AMD EPYC).", "relaxation of the likeliest forms by B3LYP-D4 in C-PCM water, in PySCF (3 atoms): 17 s on 4 vCPUs (AMD EPYC).", "vibrations by B3LYP-D4 in C-PCM water, in PySCF, 2 runs (2 to 3 atoms): 5 to 7 s each on 4 vCPUs (AMD EPYC).", "def2-TZVPD single points in PySCF, in four functionals in SMD water, and in ωB97M-V also in C-PCM and a vacuum, 2 runs (2 to 3 atoms): 5 to 11 s each on 4 vCPUs (AMD EPYC).", "def2-TZVPD single points in PySCF, in four functionals in SMD water, and in ωB97M-V also in C-PCM and a vacuum, 11 runs (29 to 32 atoms): 1,005 to 1,632 s each on 16 vCPUs (AMD EPYC, Intel Xeon).", "def2-TZVPD single points in PySCF, in four functionals in SMD water, and in ωB97M-V also in C-PCM and a vacuum, 6 runs (23 to 26 atoms): 1,200 to 2,370 s each on 8 vCPUs (AMD EPYC).", "vibrations by B3LYP-D4 in C-PCM water, in PySCF, 8 runs (26 to 32 atoms): 804 to 2,241 s each on 32 vCPUs (AMD EPYC, Intel Xeon).", "vibrations by B3LYP-D4 in C-PCM water, in PySCF (23 atoms): 1,722 s on 16 vCPUs (AMD EPYC).", "a search of outer waters by a learned potential (OrbMol-v2, with a cheap continuum), 5 runs (62 to 68 atoms): 1,116 to 1,839 s each on 32 vCPUs (AMD EPYC, Intel Xeon).", "relaxation with outer waters by B3LYP-D4 in C-PCM water, in PySCF, 10 runs (62 to 68 atoms): 2,050 to 4,755 s each on 32 vCPUs (AMD EPYC, Intel Xeon).", "a search of outer waters by a learned potential (OrbMol-v2, with a cheap continuum), with a closed-shell stand-in for the centre, 5 runs (62 to 68 atoms): 1,865 to 3,418 s each on 32 vCPUs (AMD EPYC).", "def2-TZVPD single points in PySCF, in three functionals in SMD water, 5 runs (62 to 68 atoms): 1,681 to 2,399 s each on 60 vCPUs (Intel Xeon).", "vibrations with outer waters by B3LYP-D4 in C-PCM water, in PySCF, 14 runs (62 to 65 atoms): 2,764 to 6,708 s each on 32 vCPUs (AMD EPYC, Intel Xeon).", "relaxation of the likeliest forms by B3LYP-D4 in C-PCM water, in PySCF, 2 runs (32 atoms): 3,767 to 4,732 s each on 32 vCPUs (AMD EPYC, Intel Xeon).", "a search by a learned potential (OrbMol-v2, with a cheap continuum and a closed-shell stand-in for the centre), with single points by B3LYP-D4 in C-PCM water in PySCF (32 atoms): 3,627 s on 16 vCPUs (AMD EPYC).", "relaxation by B3LYP-D4 in C-PCM water, in PySCF (2 atoms): 17 s on 4 vCPUs (AMD EPYC)."]}